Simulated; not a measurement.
{"formula": "Na4TlRh3O8", "space_group": "R-3m", "property": "band gap", "method": {"name": "HSE06, without phonons or spin–orbit coupling, but for the values that name the coupling", "program": "dft", "known_error": "In our tests on 13 compounds of Ru, Rh or Os without moments, to which it gave under 2.3 eV, HSE06's gap was always wider than the measured one, by 0.35 eV on average."}, "notes": ["Whether the gap is direct is left open, since the calculated cell is nearly 4 copies of a smaller one, whose bands it folds together.", "If this gap lies between the filled and the empty d levels of Rh, excitations within that shell can absorb light far below it.", "The change that spin–orbit coupling makes to the gap is from HSE06 made self-consistent with it."], "values": {"band_gap_eV": 2.94, "gap_type": null, "least_direct_gap_eV": null, "band_gap_with_spin_orbit_eV": 2.94}, "structure": {"cell": {"a": 6.369, "c": 15.605}, "sites": [["Na", "3a", 0, 0, 0], ["Na", "9e", 0.5, 0, 0], ["Tl", "3b", 0, 0, 0.5], ["Rh", "9d", 0.5, 0, 0.5], ["O", "6c", 0, 0, 0.2318], ["O", "18h", 0.1541, 0.8459, 0.097]], "relaxed_in": "r²SCAN", "starting_structure": "a calculated one from the Alexandria database"}, "ground_state": {"method": "r²SCAN", "program": "dft", "energy_above_hull_meV_per_atom": 25, "band_gap_eV": 1.63, "band_gap_with_spin_orbit_eV": 1.63, "magnetic_order": "none"}, "run_times": {"this_property": ["HSE06 single point (16 atoms, 4×4×4 k-mesh): 24 s on 16 vCPUs (AMD EPYC).", "HSE06 single point with band energies (16 atoms, 3×3×3 k-mesh, bands at 1 k-point): 19 s on 16 vCPUs (AMD EPYC).", "HSE06+SOC single point with band energies (16 atoms, 3×3×3 k-mesh, bands at 1 k-point): 2.4 min on 16 vCPUs (AMD EPYC).", "Together these used 50 vCPU-minutes."]}}